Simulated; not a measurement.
{"formula": "FrLu3F10", "space_group": "P3m1", "property": "spin–orbit splittings at the band edges", "method": {"name": "r²SCAN with spin–orbit coupling", "program": "dft", "known_error": "In our tests on 11 semiconductors with no atom heavier than tellurium, r²SCAN's split-off energies were typically 5% under the measured ones (in Carrier and Wei, arXiv:cond-mat/0403409), while its gaps are usually too narrow, and its spin splittings have had only one test against measurement (Sakano et al., arXiv:1205.3005)."}, "notes": ["The bands, and so the gap, were made self-consistent with spin–orbit coupling, with no atom moved.", "r²SCAN puts lutetium's filled 4f level too high, so it may form the valence top here or mix into it, where a real crystal's doesn't.", "Coordinates of k are in the reciprocal axes of the conventional cell.", "The remaining notes are on the crystal's structure and ground state.", "Nearly all the compounds of Fr from which the hull is built are copies of like elements' compounds, so a missing competing phase is likelier than usual.", "r²SCAN puts Lu's filled 4f levels above fluorine's 2p band, so a fluoride's gap can be too narrow in r²SCAN. In our tests two Lu fluorides' gaps lay 1.2 to 1.3 eV under those with Y in place of Lu, against 0.2 to 0.3 in HSE06.", "The gap of a halide in r²SCAN is typically 25 to 35% too narrow, by our tests.", "With spin–orbit coupling a gap in r²SCAN is usually too narrow, so it needn't be nearer the real one than the gap without."], "values": {"r²SCAN_gap_without_the_coupling_eV": 6.76, "r²SCAN_gap_with_the_coupling_eV": 6.18, "valence_top_at": "near k = (0.1, 0.1, 0)", "conduction_bottom_at": "Γ", "valence_spin_splitting_meV": 11, "valence_spin_splitting_coefficient_α_eV_Å": "under 0.05", "conduction_spin_splitting_meV": 0, "conduction_spin_splitting_coefficient_α_eV_Å": "under 0.05"}, "structure": {"cell": {"a": 7.965, "c": 4.287}, "sites": [["Fr", "1a", 0, 0, 0], ["Lu", "3d", 0.49, 0.51, 0.4514], ["F", "1b", "1/3", "2/3", 0.312], ["F", "3d", 0.1696, 0.8304, 0.5191], ["F", "3d", 0.4981, 0.5019, 0.9505], ["F", "3d", 0.7853, 0.2147, 0.4356]], "relaxed_in": "r²SCAN", "starting_structure": "a guess, made by putting other elements into another crystal's structure, with its cell estimated from like compounds, by learned potentials and a fit to DFT's volumes"}, "ground_state": {"method": "r²SCAN", "program": "dft", "energy_above_hull_meV_per_atom": 0, "magnetic_order": "none"}, "notes_on_the_results": {"notes": ["Without the coupling, neither edge is a threefold level that lies clear of the other bands, so no split-off energy is given.", "Spins at the valence edge: the band's two branches lie 11 meV apart. The edge lies 0.164 Å⁻¹ from Γ, where time reversal makes them meet, and 3.0 meV higher than the band there. Near Γ they have no splitting that is linear in k, or one with a coefficient under 0.05 eV Å. The fit gives about 0.037, which is too small to be resolved here.", "Spins at the conduction edge: the band's two branches lie within 1 meV of each other. Near Γ they have no splitting that is linear in k, or one with a coefficient under 0.05 eV Å. The fit gives about 0.017, which is too small to be resolved here."]}, "run_times": {"this_property": ["r²SCAN+SOC single point with band energies (14 atoms, 36 k-points, with a search for the band edges over many further k-points): 3.1 min on 16 vCPUs (Intel Xeon)."]}}